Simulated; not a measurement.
{"material": "amorphous SiO₂/largely crystalline HfO₂ with an oxide layer of 50% Ac and 50% Ce, at 3.6×10¹⁴ cations/cm²", "family": "thinner and thicker dipole layers between amorphous silica and largely crystalline hafnia", "design": {"dopant": "Ce", "codopant": "Ac", "share": 50, "cations": 4}, "added_cations_1e14_per_cm2": {"Ac": 1.81, "Ce": 1.81}, "method": "Learned potentials made this structure. NEP89 quenched the two films, and PET-MAD relaxed them, and then, with every mass set to 25 u, melted the middle of the stack at 5000 K, held it at 3200 K for 4.5 ps, cooled it to 1400 K in 9 ps and then to 100 K, and relaxed it. r²SCAN at 500 eV (PAW, Γ point, dipole correction) then relaxed it for up to 12 steps, towards 0.12 eV/Å. Atoms tagged 0 stayed where the potentials put them, and those tagged 2 moved as one body. The undoped stacks' and crystalline oxides' values were calculated beforehand in the DFT code, with the same PAW files. A threshold shift is the vacuum step of a blank, which is the same stack with a layer of HfO₂, less this stack's. The blank's layer has as many cations as this one. What HSE06 adds to the blank is taken from a blank with eight. No cell was tested for whether bonds still join the silica to the hafnia.", "check_against_measurements": "At this dose the method failed its check. With La, Al and Y, mean shifts from the blank were 0.165 V off, where predicting no shift gives 0.166, though the three came out in the measured order. From the stack with no layer, which wasn't the check's zero, they were 0.05 V off. The measured values were interpolated or scaled from other doses, and the other elements and quantities are unchecked at this one. No measured shift was compared for Ac. No measured shift was compared for Ce.", "limits": "There is no silicon channel, gate metal or fixed charge, and the layer was put at the interface by hand. The potentials have no explicit long-range electrostatics. PET-MAD's energies favour large dipoles more than r²SCAN's do, so it probably exaggerates differences between layers. The slab's free faces can set its gap. The melt's height is fixed by an assumed volume for each oxide, which the added thickness mostly repeats.", "note": "This is one small glass. Its step scatters from glass to glass by 0.6 to 1.2 V, depending on the layer, so only the mean of many is a prediction. A state's shares are as the DFT code divides it among the atoms, and another division would give other shares.", "zero_of_the_shifts": "The blank only adds HfO₂ to HfO₂, which should shift nothing, yet its vacuum step lies 0.21 ± 0.05 V from that of the stack with no layer, for an unknown cause. So the zero of these shifts is unsure by about that much, and those from the blank were mostly more negative than the measured ones.", "threshold_shift_of_all_cells_V": {"mean": -0.385, "standard_error": 0.079, "cells": 124, "mean_from_the_stack_with_no_layer": -0.179}, "r2SCAN": {"vacuum_step_hafnia_less_silica_eV": -0.796, "slab_gap_eV": 1.187, "highest_filled_state_shares": {"O": 0.95, "Si": 0.0, "Hf": 0.05, "Ce": 0.0, "Ac": 0.0}, "lowest_empty_state_shares": {"O": 0.04, "Si": 0.0, "Hf": 0.0, "Ce": 0.96, "Ac": 0.0}, "threshold_shift_V": -0.191, "largest_force_left_eV_per_angstrom": 1.018, "dopants": {"Ac": {"effective_coordination_number": 5.97, "oxygen_bond_angstrom": 2.537, "share_of_its_oxygens_on_Si": 0.5, "share_of_its_oxygens_on_Hf": 0.67}, "Ce": {"effective_coordination_number": 4.19, "oxygen_bond_angstrom": 2.159, "share_of_its_oxygens_on_Si": 0.67, "share_of_its_oxygens_on_Hf": 0.33}}, "Si_O_Si_bridges": 42, "oxygens_on_one_Si": 13, "O_O_bonds": 0}, "structure_from_the_learned_potentials": {"cell_angstrom": [10.5, 10.5, 28.0], "elements": "O O O O O O Si O O O O Si O Si O O O O O O Si Si O O O Si O O Si Si O O Si O O O Si Si O O O Si O Si O Si O O O O O Si Si Si O O Si Si O Si O Si O Si O O O Si O O O Si O O O Hf O O O Hf Hf Hf O O O Hf Hf O O O O O O O O O O O Hf O O Hf O Hf O Hf O O Hf Hf O O Hf O O Hf Hf Hf O O O O O Hf Hf Hf O O O O O O Hf O O O Hf Hf O O Hf Hf O O O Ce O Ac Ac O O O O O Ce", "tags": "10001101011011010100010001101011110100110100101110011000110110110010001012112222121121221212222111111221211221212112211222212111121221121112221211111111111", "positions_angstrom": [[9.77, 3.938, 17.021], [0.661, 9.747, 8.073], [6.392, 0.08, 5.808], [7.056, 6.276, 7.698], [7.77, 2.726, 11.347], [6.605, 4.419, 9.671], [3.548, 4.322, 8.32], [5.293, 9.577, 12.16], [1.014, 5.761, 5.45], [2.294, 8.068, 9.151], [0.62, 2.103, 11.464], [2.032, 4.522, 5.749], [4.469, 7.719, 10.314], [7.637, 9.04, 9.514], [0.21, 8.219, 5.955], [8.633, 1.966, 9.277], [8.786, 9.761, 6.798], [3.421, 5.529, 9.397], [6.623, 9.384, 8.223], [3.448, 2.837, 8.967], [7.683, 5.137, 8.629], [5.511, 8.168, 11.412], [4.848, 4.446, 7.351], [6.923, 8.059, 5.873], [3.56, 4.6, 5.097], [9.809, 6.913, 9.251], [5.171, 3.208, 11.776], [0.083, 6.417, 7.862], [1.842, 9.641, 9.165], [8.781, 2.547, 7.823], [8.898, 8.21, 8.928], [5.006, 5.005, 14.191], [3.08, 6.968, 10.069], [0.305, 9.716, 15.449], [0.452, 0.403, 5.695], [4.422, 1.437, 14.139], [10.4, 6.648, 6.252], [6.131, 1.59, 6.376], [0.258, 5.429, 12.524], [0.74, 7.971, 13.21], [1.228, 3.154, 5.3], [6.174, 5.832, 13.447], [7.602, 1.926, 6.935], [0.953, 1.858, 6.261], [0.098, 7.235, 10.609], [5.069, 4.354, 5.744], [8.804, 5.7, 9.669], [6.925, 8.107, 10.628], [6.008, 1.192, 10.296], [2.431, 1.623, 6.871], [10.278, 2.245, 7.315], [1.432, 0.698, 11.736], [7.587, 1.34, 10.346], [3.51, 1.493, 8.063], [5.62, 2.829, 5.424], [5.017, 1.381, 7.529], [0.059, 9.351, 13.861], [7.65, 1.798, 14.324], [8.871, 6.285, 5.765], [6.516, 3.856, 11.222], [1.196, 10.077, 10.574], [7.275, 6.494, 6.106], [5.551, 7.146, 12.679], [0.837, 6.865, 12.03], [2.263, 4.556, 7.361], [8.531, 4.134, 7.691], [8.166, 10.321, 10.379], [10.399, 9.663, 6.628], [6.222, 5.468, 5.352], [3.064, 0.186, 8.872], [7.016, 4.987, 12.295], [7.186, 9.444, 6.687], [9.606, 6.619, 17.166], [4.084, 10.235, 22.89], [7.845, 9.09, 18.275], [9.323, 7.777, 18.765], [9.32, 2.588, 20.889], [7.58, 7.795, 22.845], [7.586, 10.238, 22.893], [5.831, 3.836, 22.473], [5.808, 2.897, 18.782], [7.583, 1.178, 21.368], [0.399, 9.126, 18.525], [6.848, 1.011, 13.138], [4.082, 2.542, 22.84], [4.091, 0.114, 17.657], [4.086, 6.422, 21.367], [9.333, 0.058, 21.079], [2.406, 4.168, 17.123], [4.081, 4.985, 22.898], [5.387, 4.127, 17.017], [2.326, 2.582, 20.888], [0.586, 4.982, 22.903], [9.328, 7.836, 20.887], [5.835, 0.059, 21.076], [7.61, 3.772, 18.586], [5.756, 9.532, 17.026], [2.445, 1.438, 17.123], [2.34, 2.759, 18.752], [7.553, 6.743, 19.225], [0.645, 3.951, 19.114], [5.836, 9.087, 22.465], [5.829, 2.586, 20.885], [3.992, 5.479, 17.713], [7.581, 4.987, 22.902], [0.759, 0.108, 17.18], [4.057, 3.994, 19.136], [0.576, 2.54, 22.843], [9.33, 3.837, 22.477], [5.909, 8.016, 18.642], [5.835, 5.306, 21.083], [7.439, 1.358, 19.208], [7.583, 6.425, 21.373], [9.383, 1.098, 17.401], [5.584, 6.734, 17.187], [2.337, 9.084, 22.465], [0.587, 6.419, 21.37], [0.672, 5.308, 17.632], [3.006, 1.01, 11.806], [2.342, 7.831, 20.881], [7.576, 2.544, 22.845], [4.09, 7.793, 22.838], [9.334, 5.31, 21.09], [2.32, 8.094, 18.738], [4.083, 1.173, 21.365], [4.942, 1.174, 12.084], [0.623, 6.655, 19.267], [8.984, 9.193, 13.593], [0.711, 1.408, 19.144], [0.592, 7.79, 22.837], [4.171, 9.179, 19.056], [2.335, 5.304, 21.08], [9.334, 9.089, 22.47], [4.044, 1.422, 19.236], [0.794, 0.084, 13.086], [0.584, 10.231, 22.896], [9.435, 2.732, 18.673], [7.415, 0.37, 17.428], [4.062, 6.726, 19.276], [2.331, 0.056, 21.077], [0.582, 1.172, 21.37], [2.332, 3.836, 22.473], [2.509, 9.436, 17.195], [5.836, 7.835, 20.881], [5.646, 1.566, 17.211], [4.614, 3.087, 15.19], [7.704, 0.58, 15.438], [6.852, 9.088, 14.218], [7.642, 5.166, 16.514], [7.21, 6.506, 14.483], [2.38, 6.722, 11.508], [6.853, 3.059, 14.977], [2.32, 6.67, 17.314], [9.098, 2.426, 13.903], [9.85, 3.525, 12.273]]}, "structure_after_r2SCAN": {"cell_angstrom": [10.5, 10.5, 28.0], "elements": "O O O O O O Si O O O O Si O Si O O O O O O Si Si O O O Si O O Si Si O O Si O O O Si Si O O O Si O Si O Si O O O O O Si Si Si O O Si Si O Si O Si O Si O O O Si O O O Si O O O Hf O O O Hf Hf Hf O O O Hf Hf O O O O O O O O O O O Hf O O Hf O Hf O Hf O O Hf Hf O O Hf O O Hf Hf Hf O O O O O Hf Hf Hf O O O O O O Hf O O O Hf Hf O O Hf Hf O O O Ce O Ac Ac O O O O O Ce", "tags": "10001101011011010100010001101011110100110100101110011000110110110010001012112222121121221212222111111221211221212112211222212111121221121112221211111111111", "positions_angstrom": [[10.881, 4.315, 16.341], [0.661, 9.747, 8.073], [6.392, 0.08, 5.808], [7.056, 6.276, 7.698], [7.984, 3.232, 11.278], [6.52, 4.48, 9.573], [3.548, 4.322, 8.32], [5.463, 9.826, 11.859], [1.014, 5.761, 5.45], [2.387, 8.063, 9.034], [0.846, 2.127, 11.068], [2.032, 4.522, 5.749], [4.581, 7.767, 10.227], [7.684, 9.075, 9.462], [0.21, 8.219, 5.955], [8.786, 2.138, 9.382], [8.786, 9.761, 6.798], [3.5, 5.536, 9.367], [6.623, 9.384, 8.223], [3.448, 2.837, 8.967], [7.683, 5.137, 8.629], [5.579, 8.325, 11.324], [4.848, 4.446, 7.351], [6.923, 8.059, 5.873], [3.56, 4.6, 5.097], [9.818, 6.929, 9.227], [5.351, 3.338, 11.972], [0.083, 6.417, 7.862], [1.874, 9.609, 9.123], [8.781, 2.547, 7.823], [8.89, 8.174, 8.851], [5.271, 5.434, 14.292], [3.202, 7.007, 9.968], [1.064, 9.814, 15.261], [0.452, 0.403, 5.695], [5.344, 1.27, 13.916], [10.4, 6.648, 6.252], [6.131, 1.59, 6.376], [0.355, 5.542, 12.376], [1.086, 8.094, 13.06], [1.228, 3.154, 5.3], [6.287, 6.214, 13.308], [7.602, 1.926, 6.935], [0.953, 1.858, 6.261], [0.179, 7.308, 10.521], [5.069, 4.354, 5.744], [8.852, 5.674, 9.675], [7.038, 8.163, 10.645], [6.23, 1.543, 10.277], [2.431, 1.623, 6.871], [10.278, 2.245, 7.315], [1.54, 0.763, 11.596], [7.81, 1.457, 10.598], [3.51, 1.493, 8.063], [5.62, 2.829, 5.424], [5.017, 1.381, 7.529], [0.457, 9.438, 13.818], [8.383, 2.067, 13.605], [8.871, 6.285, 5.765], [6.564, 4.071, 11.178], [1.334, 10.01, 10.578], [7.275, 6.494, 6.106], [5.486, 7.543, 12.75], [0.985, 6.968, 11.92], [2.263, 4.556, 7.361], [8.531, 4.134, 7.691], [8.27, 10.39, 10.142], [10.399, 9.663, 6.628], [6.222, 5.468, 5.352], [3.064, 0.186, 8.872], [6.776, 5.464, 11.972], [7.186, 9.444, 6.687], [10.705, 7.008, 16.521], [5.186, 10.61, 22.24], [8.942, 9.499, 17.696], [10.426, 8.174, 18.12], [10.422, 2.963, 20.238], [8.682, 8.169, 22.194], [8.688, 10.612, 22.242], [6.934, 4.211, 21.822], [6.929, 3.292, 18.135], [8.685, 1.552, 20.717], [1.532, 9.52, 18.065], [7.765, 1.138, 12.348], [5.184, 2.917, 22.189], [5.168, 0.485, 17.081], [5.188, 6.797, 20.716], [10.435, 0.433, 20.428], [3.495, 4.504, 16.485], [5.183, 5.36, 22.248], [6.523, 4.433, 16.36], [3.428, 2.957, 20.237], [1.689, 5.356, 22.252], [10.43, 8.211, 20.237], [6.937, 0.434, 20.425], [8.726, 4.189, 17.921], [6.821, 9.882, 16.452], [3.587, 1.841, 16.491], [3.451, 3.171, 18.124], [8.668, 7.129, 18.583], [1.733, 4.335, 18.46], [6.938, 9.462, 21.814], [6.931, 2.96, 20.234], [5.114, 5.852, 16.944], [8.684, 5.361, 22.252], [1.822, 0.471, 16.709], [5.163, 4.387, 18.437], [1.679, 2.914, 22.193], [10.432, 4.211, 21.827], [7.006, 8.377, 18.051], [6.937, 5.681, 20.432], [8.544, 1.756, 18.541], [8.685, 6.8, 20.722], [10.451, 1.517, 16.719], [6.707, 7.126, 16.568], [3.439, 9.459, 21.815], [1.689, 6.794, 20.72], [1.771, 5.689, 16.963], [3.1, 1.128, 11.785], [3.444, 8.206, 20.23], [8.678, 2.918, 22.195], [5.192, 8.167, 22.188], [10.437, 5.684, 20.44], [3.428, 8.43, 18.106], [5.185, 1.548, 20.715], [5.025, 1.289, 11.915], [1.726, 7.015, 18.606], [9.422, 9.132, 13.847], [1.798, 1.782, 18.483], [1.694, 8.165, 22.186], [5.246, 9.544, 18.456], [3.437, 5.679, 20.43], [10.436, 9.463, 21.82], [5.128, 1.807, 18.618], [0.871, 0.238, 12.953], [1.687, 10.606, 22.245], [10.517, 3.15, 18.002], [8.534, 0.74, 16.785], [5.159, 7.068, 18.587], [3.433, 0.431, 20.426], [1.684, 1.546, 20.719], [3.435, 4.21, 21.822], [3.571, 9.823, 16.594], [6.938, 8.209, 20.23], [6.719, 1.92, 16.605], [5.472, 3.227, 14.767], [8.475, 0.97, 14.781], [7.236, 9.353, 13.951], [8.754, 5.626, 15.827], [7.577, 6.807, 14.018], [2.501, 6.729, 11.388], [7.48, 3.333, 14.078], [3.416, 7.04, 16.636], [9.827, 2.728, 13.263], [10.151, 3.764, 11.526]]}, "run_times": ["melt and quench of 2 cells with the learned potential PET-MAD, 64 runs (155 atoms): 1,849 to 4,348 s each on 4 vCPUs (AMD EPYC, Intel Xeon).", "r²SCAN relaxation, 128 runs (155 atoms): 403 to 8,822 s each on 16 vCPUs (AMD EPYC, Intel Xeon).", "HSE06 single point, 4 runs (155 atoms): 722 to 1,228 s each on 16 vCPUs (AMD EPYC, Intel Xeon)."]}